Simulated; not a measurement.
{"formula": "RuPt2", "space_group": "Immm", "property": "magnetic ground state among collinear orders", "method": {"name": "r²SCAN", "program": "dft", "known_error": "On metals with no moment on V to Ni or in an f shell in our tests, it told rightly whether a magnet has a net moment or is an antiferromagnet in 4 of 7, gave moments to 7 of 18 that have no magnetic order, and made weak magnets' moments several times too large. Its competing phases and elements may have used any of our builds. Put on one zero, their energies agreed within 0.13 meV per atom in nine of ten, but about one magnetic run in fifty ended in another state."}, "notes": ["The moments are spins alone, and a site's is that within a sphere whose radius is about 0.4 of its atom's shortest bond.", "The values with spin–orbit coupling rest on a further run, with no atom moved and the spins started along c. All the others leave it out.", "The polarisation is averaged over about 0.1 eV.", "The magnetic orders were compared without spin–orbit coupling, which is strong on Ru, and can change which is lowest.", "r²SCAN can give a metal moments that are too large, or that the real one lacks, and can choose the wrong order."], "caution": "Some of these results are doubtful; see the notes after them.", "values": {"magnetic_order": "ferromagnetic", "kind_of_order_is_decided_in_this_method": true, "net_moment_μB_per_formula_unit": 1.44, "magnetisation_T": 0.38, "site_moments_μB": {"Ru": 1.07, "Pt": 0.19}, "spin_polarisation_at_fermi_level_percent": 44, "with_spin_orbit": {"sizes_of_spin_moments_μB": {"Ru": 0.97, "Pt": 0.16}, "net_spin_moment_μB_per_formula_unit": 1.28}, "without_it_on_the_same_k_points": {"sizes_of_spin_moments_μB": {"Ru": 1.06, "Pt": 0.19}, "net_spin_moment_μB_per_formula_unit": 1.42}, "list_of_orders": [{"order": "parallel spins", "energy_meV_per_magnetic_atom": 0}, {"order": "spins opposed in none of the Ru–Ru pairs at 2.75 Å and half at 3.90 Å", "energy_meV_per_magnetic_atom": 13.2}, {"order": "spins opposed in half of the Ru–Ru pairs at 2.75 Å and all at 3.90 Å (0.8 μB on Ru)", "energy_meV_per_magnetic_atom": 16.1}, {"order": "spins opposed in half of the Ru–Ru pairs at 2.75 Å and none at 3.90 Å (0.7 μB on Ru)", "energy_meV_per_magnetic_atom": 24}]}, "structure": {"cell": {"a": 2.745, "b": 3.907, "c": 8.263}, "sites": [["Ru", "2a", 0, 0, 0], ["Pt", "4i", 0, 0, 0.3362]], "relaxed_in": "r²SCAN", "starting_structure": "a calculated one, made by putting other elements into a structure from the Materials Project or the Crystallography Open Database and relaxing it with the learned potential PET-OMat"}, "ground_state": {"method": "r²SCAN", "program": "dft", "energy_above_hull_meV_per_atom": 46}, "notes_on_the_results": {"notes": ["By their coarse meshes of k-points, the list's energies can be several meV off.", "Another structure of this formula, one from Alexandria in space group I4/mmm, lies 18 meV per atom below the crystal.", "This is the lowest state found from ten collinear starts. The list's distances and energies, per Ru, are from rougher runs with fewer k-points, on the structure relaxed from parallel spins. With the two compared states relaxed and with the full k-points, the best other state of short period (spins opposed in none of the pairs at 2.75 Å and all at 3.90 Å) lies 24 meV per Ru higher. An order that turns over less often, as with two layers up and two down, or unevenly, as with one spin in four, lies closer to parallel spins, at +11.6 meV per Ru with the full k-points, but isn't counted as the best other state. At least one more order whose period is longer than the shortest in its direction lies closer too, and isn't counted either. The list leaves out further states, from +26 up."]}}